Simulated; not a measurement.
{"formula": "Y4CoAg3", "space_group": "P4/mmm", "property": "electric field gradients and quadrupole couplings", "method": {"name": "r²SCAN", "program": "dft", "known_error": "In our tests on 74 crystals, none a known magnet or with a U, 83 quadrupole couplings lay typically 10% from the measured ones, but small ones can be far off, and in four salts with nearly degenerate d orbitals Fe's Mössbauer splittings were mostly 1.6 to 3 times too large."}, "notes": ["The gradients are for atoms at rest. Vzz is the tensor's principal value of largest size. A coupling is the size of eQVzz/h, for the isotope's tabulated quadrupole moment Q (Stone, IAEA, INDC(NDS)-0833, 2021). A site's number counts its element's sites in the structure's order.", "The gradients are those of the magnetic state, whose order, uneven filling of the orbitals or slight distortion can give a site a gradient or an asymmetry that the structure's symmetry forbids. Where it makes a site's atoms differ, the largest is given. An NQR line leaves out the hyperfine field of that order, which would split it.", "The remaining notes are on the crystal's structure and ground state.", "r²SCAN puts the magnetic metals Cr, Fe and Co too low in energy beside many of their compounds, so one that has been made can seem unstable, most of all where that element is among its competing phases.", "r²SCAN can give a metal moments that are too large, or that the real one lacks, and can choose the wrong order."], "caution": "Some of these results are doubtful; see the notes after them.", "structure": {"cell": {"a": 3.551, "c": 14.456}, "sites": [["Y", "2g", 0, 0, 0.1127], ["Y", "2g", 0, 0, 0.3722], ["Co", "1c", 0.5, 0.5, 0], ["Ag", "1d", 0.5, 0.5, 0.5], ["Ag", "2h", 0.5, 0.5, 0.2434]], "relaxed_in": "r²SCAN", "starting_structure": "a calculated one from the Alexandria database"}, "values": {"sites": {"Y1": {"Vzz_1e21_V_per_m2": 1.38, "asymmetry": 0.0}, "Y2": {"Vzz_1e21_V_per_m2": -1.01, "asymmetry": 0.0}, "Co": {"Vzz_1e21_V_per_m2": 0.44, "asymmetry": 0.0, "Vzz_axis": "along c", "isotope": "59Co", "quadrupole_coupling_size_MHz": 4.47, "highest_NQR_line_MHz": 0.957}, "Ag1": {"Vzz_1e21_V_per_m2": 0.7, "asymmetry": 0.0}, "Ag2": {"Vzz_1e21_V_per_m2": -2.82, "asymmetry": 0.0}}}, "ground_state": {"method": "r²SCAN", "program": "dft", "energy_above_hull_meV_per_atom": 5, "magnetic_order": "ferromagnetic", "kind_of_order_is_decided_in_this_method": false}, "notes_on_the_results": {"notes": ["At Co, a coarser mesh of k-points changes the gradient by 20%.", "By Löwdin's projections, Co's d orbitals hold 7.79 electrons, and dxy + dx²−y² − (dxz + dyz)/2 − dz² is −0.04, with z along the axis of Vzz. These counts move charge from anions to cations, so they compare only between sites with like neighbours, and to about 0.03 electron. A positive imbalance makes Vzz more positive, but uneven p orbitals, which aren't counted, often outweigh it.", "At Y1, Y2, Ag1 and Ag2, a coarser mesh of k-points may change the gradient by up to a quarter, or by 0.04 × 10²¹ V/m² where it is small.", "The remaining notes are on the crystal's structure and ground state.", "The magnetic order is undecided, since the lowest states are too close to rank with confidence."]}, "run_times": {"this_property": ["r²SCAN single point with electric field gradients, 2 runs (8 atoms, spin-polarised): 37 s (972 k-points) and 54 s (2,048 k-points) on 16 vCPUs (AMD EPYC).", "r²SCAN single point (8 atoms, 484 k-points, spin-polarised): 74 s on 4 vCPUs (AMD EPYC).", "Together these used 29 vCPU-minutes."]}}